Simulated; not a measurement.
{"formula": "SrFe2PN", "space_group": "Cmcm", "property": "magnetic moments under pressure", "method": {"name": "r²SCAN, from cells of slightly less and more volume with the shape and atoms relaxed, at 0 K", "program": "dft", "known_error": "In our tests of r²SCAN on three strongly magnetic metals, the net moment's fall with pressure was within 12% of the measured one in two of them, but three times too small in YFe₂, and in 29 crystals whose d ln m/d ln V was 1 or more, another meta-GGA found no magnetic order in half, and typically differed by a factor of two in the rest."}, "notes": ["The remaining notes are on the crystal's structure and ground state.", "r²SCAN can give a metal moments that are too large, or that the real one lacks, and can choose the wrong order.", "r²SCAN puts the magnetic metals Cr, Fe and Co too low in energy beside many of their compounds, so this crystal's energy above the hull may be too high."], "caution": "The crystal's structure or ground state is in some doubt; see the notes after the results.", "structure": {"cell": {"a": 3.721, "b": 10.905, "c": 7.142}, "sites": [["Sr", "4c", 0, 0.4577, 0.25], ["Fe", "8f", 0, 0.1666, 0.0522], ["P", "4c", 0, 0.7317, 0.25], ["N", "4a", 0, 0, 0]], "relaxed_in": "r²SCAN", "starting_structure": "a calculated one from the Alexandria database"}, "values": {"log_moment_slope_with_log_volume": 0.77, "hydrostatic_bulk_modulus_GPa": 107}, "ground_state": {"method": "r²SCAN", "program": "dft", "energy_above_hull_meV_per_atom": 45, "magnetic_order": "antiferromagnetic"}, "notes_on_the_results": {"notes": ["With 2% less and more volume (steps of 0.02 in ln V), and the shape and atoms relaxed, in the same magnetic order, the pressure changes by +2.24 and −2.04 GPa, which is a bulk modulus of 107 GPa. Each 1% of volume changes a by 0.32%, b by 0.28% and c by 0.40%.", "The integral of the spin density's size, which is 1.25 μB per atom, changes by −1.58% when squeezed and by +1.49% when stretched, so d ln m/d ln V is 0.77.", "The remaining notes are on the crystal's structure and ground state.", "The ground state's bands, in r²SCAN, touch or overlap only slightly, and that functional can close a real gap."]}, "run_times": {"this_property": ["r²SCAN relaxation in a fixed cell, 6 runs (20 atoms, 300 k-points, spin-polarised): from 40 s (2 steps) to 73 s (5 steps) on 16 vCPUs (Intel Xeon), summing to 5.3 min."]}}